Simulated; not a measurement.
{"formula": "C5H5CuIN3O2", "space_group": "P2_1/c", "property": "effective masses", "method": {"name": "r²SCAN+rVV10 without spin–orbit coupling or phonons, as the bare bands' conductivity masses, averaged over each edge's carriers at 300 K", "program": "The DFT code and BoltzTraP2 26.3.1"}, "notes": ["A carrier's mass is the harmonic mean over directions.", "The distance to the next band is the least at one k-point, among the states within 0.1 eV of the edge.", "A density-of-states mass gives the effective density of states at 300 K, and can lie under the conductivity mass where a band isn't parabolic.", "Spin–orbit coupling on its heavy atoms can change the masses markedly.", "Values are capped at 50 mₑ. A heavier mass is only rough, and the interpolation's noise can make it far too light.", "The remaining notes are on the crystal's structure and ground state.", "r²SCAN+rVV10 puts Cu's and Ag's filled d levels too high, so such a compound's gap is typically 0.6 to 1.1 eV too narrow, and can close."], "caution": "Some of these results are doubtful; see the notes after them.", "values": {"electron_mass_mₑ": 23, "electron_masses_by_direction_mₑ": {"along a": 13, "along b": 20, "normal to the ab plane": "over 50"}, "electron_density_of_states_mass_mₑ": 17, "effective_density_of_conduction_states_at_300_K_per_cm3": 1.8e+21, "conduction_bottom_at": "Γ", "distance_to_the_next_conduction_band_eV": 0.0, "hole_mass_mₑ": 1.0, "hole_masses_by_direction_mₑ": {"along a": 0.39, "along b": 2.1, "normal to the ab plane": "over 50"}, "hole_density_of_states_mass_mₑ": 1.9, "effective_density_of_valence_states_at_300_K_per_cm3": 6.7e+19, "valence_top_at": "Γ", "distance_to_the_next_valence_band_eV": 0.0}, "structure": {"cell": {"a": 3.956, "b": 7.539, "c": 27.146, "beta": 87.62}, "sites": [["Cu", "4e", 0.2417, 0.0753, 0.4731], ["C", "4e", 0.0485, 0.2437, 0.8247], ["C", "4e", 0.0358, 0.0425, 0.6189], ["C", "4e", 0.1182, 0.6162, 0.1949], ["C", "4e", 0.1681, 0.2561, 0.8731], ["C", "4e", 0.1606, 0.0366, 0.6658], ["O", "4e", 0.3434, 0.1756, 0.1586], ["O", "4e", 0.478, 0.1735, 0.7232], ["N", "4e", 0.1261, 0.0935, 0.4007], ["N", "4e", 0.3249, 0.12, 0.8932], ["N", "4e", 0.3372, 0.1865, 0.6836], ["H", "4e", 0.0694, 0.1602, 0.5963], ["H", "4e", 0.0904, 0.1222, 0.8041], ["H", "4e", 0.2185, 0.6225, 0.2313], ["H", "4e", 0.3762, 0.0084, 0.8736], ["H", "4e", 0.4106, 0.1307, 0.9278], ["I", "4e", 0.2843, 0.7352, 0.489]], "relaxed_in": "r²SCAN+rVV10", "starting_structure": "a measured one from the Crystallography Open Database"}, "ground_state": {"method": "r²SCAN+rVV10", "program": "dft", "energy_above_hull_meV_per_atom": 340, "magnetic_order": "none"}, "notes_on_the_results": {"notes": ["Electrons, whose edge lies at Γ: 12.7 mₑ along a, 20.5 along b and 780 normal to the ab plane, with a harmonic mean of 23.3. Their density-of-states mass, with all bands and valleys, is 17.0 mₑ. Two bands meet at the edge, to within 5 meV.", "Holes, whose edge lies at Γ: 0.39 mₑ along a, 2.09 along b and over 1500 normal to the ab plane, with a harmonic mean of 1.00. Their density-of-states mass, with all bands and valleys, is 1.93 mₑ. Two bands meet at the edge, to within 5 meV.", "The gap of these bands, 0.45 eV, is well under HSE06's with spin–orbit coupling, 1.20, so their edges may be other states than the real ones, or have other shapes.", "A check of the slopes at some points suggests that the interpolation makes the electrons about 10% too heavy.", "The remaining notes are on the crystal's structure and ground state.", "Its volume ends 7% smaller than in the measured structure from which it began. The calculation leaves out thermal and zero-point expansion.", "The ground state's band edges weren't searched for again with spin–orbit coupling, so its gap with that may be too wide."], "on_the_method": {"known_error": "We have no test on bands as narrow as its electrons', whose masses depend strongly on the functional, and whose real carriers often hop as small polarons."}}, "run_times": {"this_property": ["r²SCAN+rVV10 single point with band energies, 7 runs (68 atoms, 28 k-points): from 16 s (bands at 2 k-points) to 2.0 min (bands at 320 k-points) on 16 vCPUs (AMD EPYC), summing to 7.8 min.", "BoltzTraP2, band interpolation and Boltzmann transport (68 atoms, 8 bands, 542 irreducible k-points): 10 s on 4 vCPUs (AMD EPYC).", "Together these used 2.1 vCPU-hours."]}}